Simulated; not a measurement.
{"material": "amorphous Si₀.₇Zr₀.₃O₂ on Si", "family": "amorphous insulators on silicon, germanium and other cubic channels", "design": {"channel": "Si", "host": "Si", "guest": "Zr", "share": 0.3, "nitrogen": 0}, "what": "one periodic stack of amorphous Si₀.₇Zr₀.₃O₂ and Si(001), with two interfaces", "formula": "Zr12O96Si116", "method": "A stack is periodic, with two abrupt interfaces on Si(001), and has no native oxide, interlayer, hydrogen or fixed charge. The insulator has just enough extra anions to take the electrons of the faces' cut bonds. The insulator was melted and quenched between the faces by the learned potential PET-MAD, with every mass set to 25 u, under restraints that keep the channel whole, its back bonds free of anions, the anions apart and the film unpolarised. Then r²SCAN relaxed it for up to about eight steps at one k-point, with the channel's inner planes held, and lined up the two sides by the potentials at their atoms. The insulator's edges are medians over 6 cells of the glass alone, which PET-MAD quenched and r²SCAN relaxed. They are from PBE0 with 1/ε∞ of exact exchange, in one snapshot of PET-MAD's zero-point and 300 K vibrations. The channel's edges are HSE06's at r²SCAN's lattice, with the valence edge raised as spin–orbit coupling raises r²SCAN's. The code is our DFT code, but for the channel's lattice and spin–orbit shift and the glass's ε∞, which are VASP's.", "check_against_measurements": {"summary": "This method failed its check, against internal photoemission from one group on 12 channels and photoemission from seven groups on silicon. Between channels, a change in the insulator's conduction edge over the channel's valence edge was 0.68 eV off (root mean square), where 0.5 was allowed and predicting no change gives 0.70. A change of insulator was 0.69 eV off for electrons, against 0.64, and 0.87 for holes, against 0.92. Without silica, both were about twice as far off as predicting no change. Against internal photoemission, the conduction edges of insulators other than silica lay 0.5 eV too low on silicon, on average, and 0.5 eV too high on germanium. Barriers for holes were 0.7 eV too high on average, and Al₂O₃'s and HfO₂'s on silicon 0.9 to 2.3 eV too high. Nine of the alloy channels weren't compared, SiGe among them. The channel's gap, which the barrier for electrons subtracts, is unchecked, as are the density, the permittivity and the bonds.", "properties": {}}, "caveats": ["The potential feels no long-range field, and it sets where the ions near the interface end up, and so the interface's dipole. Melting eight pairs again in r²SCAN moved their mean barriers by up to 0.7 eV, and the standard errors leave that out.", "A stack has a gap if r²SCAN gives it over 0.3 eV at its one k-point. The others are averaged in, and the mean is unsound if they are the majority.", "By our own rule, a cell is partly crystallised if its cations' strongest Bragg peak is over half a perfect crystal's. Glassy ones have 0.15 to 0.4 of it, and some lie between.", "The hybrid's gaps of these glasses can miss those of real films by about 2 eV either way. Silica's is 9.9 eV against a measured 8.9 (Afanas'ev and Stesmans, 2000)."], "against_photoemission": "This very pair wasn't compared. In the check's SiO₂ on Si, the insulator's conduction edge over the channel's valence edge is 0.11 eV below the median of 3 series of measurements (whose values span 0.2 eV), and the barrier for holes is 1.13 eV above the median of 5 series of measurements (whose values span 0.5 eV). This design may miss by another amount.", "this_stack": {"electron_barrier_ev": 2.113, "hole_barrier_ev": 4.961, "r2scan_gap_at_one_k_point_ev": 0.955}, "mean_of_all_stacks": {"electron_barrier_ev": 2.273, "hole_barrier_ev": 4.801, "percent_with_a_gap": 100.0}, "partly_crystallised": false, "strongest_bragg_peak_of_the_cations": 0.181, "mean_atom_of_the_channel_faces": {"bonds_to_insulator_anions": 2.0, "bonds_to_insulator_cations": 0.0, "bonds_along_the_face": 0.0, "share_with_under_four_bonds": 0.0}, "largest_force_left_ev_angstrom": 0.081, "quench_ps": 13.8, "structure_from_learned_potential": {"lattice_angstrom": [[10.88, 0.0, 0.0], [0.0, 10.88, 0.0], [0.0, 0.0, 32.835]], "sites_fractional": [["Si", 0.983, 0.9732, 0.4151], ["Si", 0.2484, 0.2776, 0.4113], ["Si", 0.0017, 0.5015, 0.4029], ["Si", 0.2085, 0.6947, 0.4172], ["Si", 0.499, 0.9995, 0.4184], ["Si", 0.813, 0.2887, 0.4178], ["Si", 0.4844, 0.4556, 0.4216], ["Si", 0.7726, 0.7706, 0.4139], ["Si", 0.1252, 0.3758, 0.3643], ["Si", 0.3673, 0.1213, 0.3769], ["Si", 0.1255, 0.8607, 0.3757], ["Si", 0.3799, 0.615, 0.3796], ["Si", 0.6379, 0.368, 0.3788], ["Si", 0.884, 0.1261, 0.3747], ["Si", 0.623, 0.8771, 0.3747], ["Si", 0.8696, 0.6316, 0.3692], ["Si", 0.9985, 0.2446, 0.3291], ["Si", 0.2477, 0.9951, 0.3338], ["Si", 0.0005, 0.7516, 0.33], ["Si", 0.2589, 0.5053, 0.3305], ["Si", 0.5012, 0.247, 0.335], ["Si", 0.7497, 0.0032, 0.3331], ["Si", 0.498, 0.7471, 0.3345], ["Si", 0.744, 0.498, 0.3321], ["Si", 0.125, 0.125, 0.2899], ["Si", 0.375, 0.375, 0.2899], ["Si", 0.125, 0.625, 0.2899], ["Si", 0.375, 0.875, 0.2899], ["Si", 0.625, 0.125, 0.2899], ["Si", 0.875, 0.375, 0.2899], ["Si", 0.625, 0.625, 0.2899], ["Si", 0.875, 0.875, 0.2899], ["Si", 0.0, 0.0, 0.2485], ["Si", 0.25, 0.25, 0.2485], ["Si", 0.0, 0.5, 0.2485], ["Si", 0.25, 0.75, 0.2485], ["Si", 0.5, 0.0, 0.2485], ["Si", 0.75, 0.25, 0.2485], ["Si", 0.5, 0.5, 0.2485], ["Si", 0.75, 0.75, 0.2485], ["Si", 0.125, 0.375, 0.2071], ["Si", 0.375, 0.125, 0.2071], ["Si", 0.125, 0.875, 0.2071], ["Si", 0.375, 0.625, 0.2071], ["Si", 0.625, 0.375, 0.2071], ["Si", 0.875, 0.125, 0.2071], ["Si", 0.625, 0.875, 0.2071], ["Si", 0.875, 0.625, 0.2071], ["Si", 0.0, 0.25, 0.1657], ["Si", 0.25, 0.0, 0.1657], ["Si", 0.0, 0.75, 0.1657], ["Si", 0.25, 0.5, 0.1657], ["Si", 0.5, 0.25, 0.1657], ["Si", 0.75, 0.0, 0.1657], ["Si", 0.5, 0.75, 0.1657], ["Si", 0.75, 0.5, 0.1657], ["Si", 0.125, 0.125, 0.1243], ["Si", 0.375, 0.375, 0.1243], ["Si", 0.125, 0.625, 0.1243], ["Si", 0.375, 0.875, 0.1243], ["Si", 0.625, 0.125, 0.1243], ["Si", 0.875, 0.375, 0.1243], ["Si", 0.625, 0.625, 0.1243], ["Si", 0.875, 0.875, 0.1243], ["Si", 0.9965, 0.0039, 0.0832], ["Si", 0.2491, 0.2482, 0.0838], ["Si", 0.9993, 0.5015, 0.083], ["Si", 0.2481, 0.7527, 0.0819], ["Si", 0.4969, 0.0014, 0.0817], ["Si", 0.7488, 0.2506, 0.082], ["Si", 0.5014, 0.5005, 0.0837], ["Si", 0.7482, 0.7518, 0.0848], ["Si", 0.1261, 0.3754, 0.0435], ["Si", 0.3651, 0.1214, 0.0401], ["Si", 0.1174, 0.8779, 0.0416], ["Si", 0.3791, 0.6273, 0.0426], ["Si", 0.6241, 0.3766, 0.041], ["Si", 0.8746, 0.1286, 0.0401], ["Si", 0.6262, 0.8746, 0.0428], ["Si", 0.8717, 0.6286, 0.0439], ["Si", 0.0194, 0.2405, 0.0006], ["Si", 0.2123, 0.0212, 0.9983], ["Si", 0.9703, 0.7724, 0.0023], ["Si", 0.2717, 0.4815, 0.0047], ["Si", 0.4698, 0.2734, 0.0039], ["Si", 0.7679, 0.9791, 0.0018], ["Si", 0.527, 0.7277, 0.002], ["Si", 0.7347, 0.5233, 0.002], ["O", 0.5105, 0.6337, 0.8715], ["Si", 0.493, 0.877, 0.6409], ["O", 0.5741, 0.239, 0.5155], ["Si", 0.8116, 0.28, 0.7748], ["O", 0.6255, 0.892, 0.8802], ["O", 0.0077, 0.9588, 0.5333], ["O", 0.0406, 0.0306, 0.4571], ["Si", 0.9757, 0.2169, 0.6216], ["Si", 0.4779, 0.7636, 0.5589], ["Si", 0.4749, 0.5318, 0.8379], ["O", 0.0912, 0.6108, 0.8221], ["O", 0.8061, 0.4847, 0.9605], ["O", 0.5658, 0.0605, 0.823], ["Si", 0.1029, 0.0242, 0.5018], ["O", 0.4889, 0.0183, 0.6536], ["Zr", 0.4901, 0.7897, 0.8994], ["Si", 0.1873, 0.5036, 0.7164], ["Zr", 0.502, 0.2576, 0.8145], ["O", 0.2247, 0.9554, 0.814], ["O", 0.9997, 0.2093, 0.6706], ["O", 0.6715, 0.6062, 0.7245], ["Si", 0.1289, 0.6323, 0.9362], ["O", 0.6064, 0.1337, 0.8947], ["O", 0.8283, 0.6514, 0.6218], ["Si", 0.2306, 0.6034, 0.8053], ["Si", 0.9065, 0.1385, 0.7012], ["O", 0.748, 0.2638, 0.9437], ["O", 0.9002, 0.6977, 0.761], ["O", 0.9732, 0.0439, 0.7297], ["O", 0.9738, 0.3105, 0.9596], ["Zr", 0.8774, 0.5398, 0.7369], ["O", 0.7124, 0.9317, 0.5052], ["O", 0.5775, 0.0663, 0.7244], ["O", 0.1387, 0.1581, 0.5201], ["Si", 0.8582, 0.0375, 0.8094], ["O", 0.2225, 0.7364, 0.9188], ["O", 0.9834, 0.9503, 0.8135], ["O", 0.8375, 0.9034, 0.5882], ["O", 0.6988, 0.0357, 0.9618], ["O", 0.8403, 0.277, 0.6155], ["O", 0.414, 0.8097, 0.5179], ["O", 0.0309, 0.5332, 0.5899], ["Zr", 0.7209, 0.3158, 0.6578], ["Si", 0.1976, 0.2305, 0.8201], ["O", 0.8261, 0.2501, 0.7241], ["O", 0.1491, 0.8426, 0.7484], ["Zr", 0.4353, 0.4946, 0.6014], ["Si", 0.9079, 0.018, 0.565], ["O", 0.4964, 0.4342, 0.5505], ["Si", 0.2276, 0.8846, 0.9116], ["O", 0.4403, 0.6735, 0.7306], ["O", 0.2512, 0.6034, 0.6852], ["O", 0.6291, 0.6232, 0.9897], ["O", 0.2379, 0.9554, 0.9549], ["O", 0.3946, 0.9219, 0.7616], ["Si", 0.3268, 0.8524, 0.4813], ["O", 0.2973, 0.7358, 0.8013], ["O", 0.1358, 0.3957, 0.5301], ["O", 0.8784, 0.3906, 0.8882], ["O", 0.7961, 0.2284, 0.4619], ["O", 0.5394, 0.5584, 0.7935], ["Zr", 0.7983, 0.9054, 0.6477], ["Zr", 0.9681, 0.8634, 0.7457], ["Si", 0.4838, 0.3534, 0.5095], ["O", 0.7799, 0.9632, 0.7759], ["O", 0.1706, 0.2796, 0.4544], ["O", 0.8201, 0.1155, 0.5439], ["O", 0.794, 0.4705, 0.6826], ["O", 0.2295, 0.9486, 0.4996], ["O", 0.4006, 0.6581, 0.5817], ["O", 0.1094, 0.9279, 0.8851], ["O", 0.8768, 0.8729, 0.4292], ["O", 0.3537, 0.1555, 0.7058], ["O", 0.9016, 0.8296, 0.6873], ["O", 0.3447, 0.2977, 0.5081], ["Si", 0.1074, 0.9898, 0.8401], ["O", 0.4817, 0.5872, 0.6589], ["O", 0.3848, 0.8028, 0.6641], ["Si", 0.1301, 0.4199, 0.5789], ["O", 0.3258, 0.5285, 0.8344], ["O", 0.5235, 0.3984, 0.851], ["O", 0.4816, 0.7837, 0.9593], ["O", 0.7261, 0.7042, 0.4557], ["O", 0.8898, 0.6715, 0.5414], ["Si", 0.6489, 0.0276, 0.8635], ["O", 0.0673, 0.5475, 0.9027], ["Zr", 0.6964, 0.1198, 0.4964], ["O", 0.2441, 0.3681, 0.7076], ["Zr", 0.01, 0.4706, 0.8518], ["O", 0.7935, 0.0413, 0.8537], ["O", 0.4878, 0.875, 0.592], ["O", 0.613, 0.7102, 0.5489], ["Zr", 0.6761, 0.6011, 0.6601], ["O", 0.8, 0.0767, 0.671], ["O", 0.3657, 0.3662, 0.4191], ["Si", 0.5648, 0.653, 0.757], ["O", 0.5591, 0.2417, 0.67], ["O", 0.2098, 0.5459, 0.9657], ["O", 0.5226, 0.2053, 0.9637], ["O", 0.6302, 0.8112, 0.6541], ["O", 0.6305, 0.4517, 0.6266], ["O", 0.1304, 0.3579, 0.8332], ["Si", 0.1983, 0.2848, 0.5029], ["O", 0.0784, 0.3013, 0.6016], ["Si", 0.2683, 0.8639, 0.7781], ["Zr", 0.745, 0.7647, 0.5123], ["O", 0.8935, 0.1779, 0.7979], ["O", 0.0255, 0.7061, 0.9622], ["O", 0.1988, 0.2178, 0.77], ["O", 0.3711, 0.3781, 0.9891], ["O", 0.2287, 0.536, 0.7618], ["O", 0.6105, 0.7795, 0.7758], ["O", 0.3349, 0.2137, 0.8364], ["O", 0.355, 0.903, 0.8877], ["O", 0.2516, 0.7369, 0.4629], ["O", 0.1009, 0.5909, 0.4278], ["Si", 0.4906, 0.1227, 0.6892], ["O", 0.5884, 0.0769, 0.447], ["O", 0.4216, 0.306, 0.763], ["O", 0.8689, 0.8755, 0.9873], ["O", 0.6726, 0.2733, 0.7877], ["O", 0.9101, 0.4035, 0.4266], ["O", 0.2618, 0.446, 0.5991], ["Si", 0.6454, 0.1605, 0.9411], ["O", 0.5154, 0.4455, 0.4708], ["O", 0.0399, 0.5117, 0.7122], ["O", 0.1181, 0.134, 0.9878], ["O", 0.9834, 0.0794, 0.6033], ["O", 0.8743, 0.4166, 0.7837], ["Si", 0.8539, 0.3646, 0.9352], ["Si", 0.9145, 0.619, 0.5846], ["Si", 0.303, 0.2619, 0.7369], ["O", 0.4085, 0.9092, 0.4451], ["Zr", 0.5742, 0.9549, 0.7707], ["Si", 0.3835, 0.6689, 0.6857], ["O", 0.1052, 0.1357, 0.8438]]}, "structure_after_r2scan": {"lattice_angstrom": [[10.88, 0.0, 0.0], [0.0, 10.88, 0.0], [0.0, 0.0, 32.835]], "sites_fractional": [["Si", 0.9814, 0.9727, 0.4148], ["Si", 0.2499, 0.279, 0.4081], ["Si", 0.9997, 0.5016, 0.4016], ["Si", 0.2072, 0.6933, 0.4161], ["Si", 0.4925, 0.0015, 0.4164], ["Si", 0.8117, 0.288, 0.4149], ["Si", 0.4837, 0.458, 0.4189], ["Si", 0.7685, 0.773, 0.4125], ["Si", 0.1236, 0.3779, 0.3629], ["Si", 0.3666, 0.1236, 0.3748], ["Si", 0.1245, 0.8606, 0.376], ["Si", 0.3787, 0.6172, 0.3787], ["Si", 0.6376, 0.3694, 0.3776], ["Si", 0.8854, 0.1259, 0.3739], ["Si", 0.6203, 0.8799, 0.3743], ["Si", 0.8674, 0.6331, 0.3691], ["Si", 0.9987, 0.2444, 0.3283], ["Si", 0.2468, 0.9943, 0.3332], ["Si", 0.9999, 0.7515, 0.33], ["Si", 0.2592, 0.506, 0.3297], ["Si", 0.5015, 0.2484, 0.3338], ["Si", 0.75, 0.0033, 0.3326], ["Si", 0.498, 0.7481, 0.3337], ["Si", 0.7448, 0.4987, 0.3314], ["Si", 0.125, 0.125, 0.2899], ["Si", 0.375, 0.375, 0.2899], ["Si", 0.125, 0.625, 0.2899], ["Si", 0.375, 0.875, 0.2899], ["Si", 0.625, 0.125, 0.2899], ["Si", 0.875, 0.375, 0.2899], ["Si", 0.625, 0.625, 0.2899], ["Si", 0.875, 0.875, 0.2899], ["Si", 0.0, 0.0, 0.2485], ["Si", 0.25, 0.25, 0.2485], ["Si", 0.0, 0.5, 0.2485], ["Si", 0.25, 0.75, 0.2485], ["Si", 0.5, 0.0, 0.2485], ["Si", 0.75, 0.25, 0.2485], ["Si", 0.5, 0.5, 0.2485], ["Si", 0.75, 0.75, 0.2485], ["Si", 0.125, 0.375, 0.2071], ["Si", 0.375, 0.125, 0.2071], ["Si", 0.125, 0.875, 0.2071], ["Si", 0.375, 0.625, 0.2071], ["Si", 0.625, 0.375, 0.2071], ["Si", 0.875, 0.125, 0.2071], ["Si", 0.625, 0.875, 0.2071], ["Si", 0.875, 0.625, 0.2071], ["Si", 0.0, 0.25, 0.1657], ["Si", 0.25, 0.0, 0.1657], ["Si", 0.0, 0.75, 0.1657], ["Si", 0.25, 0.5, 0.1657], ["Si", 0.5, 0.25, 0.1657], ["Si", 0.75, 0.0, 0.1657], ["Si", 0.5, 0.75, 0.1657], ["Si", 0.75, 0.5, 0.1657], ["Si", 0.125, 0.125, 0.1243], ["Si", 0.375, 0.375, 0.1243], ["Si", 0.125, 0.625, 0.1243], ["Si", 0.375, 0.875, 0.1243], ["Si", 0.625, 0.125, 0.1243], ["Si", 0.875, 0.375, 0.1243], ["Si", 0.625, 0.625, 0.1243], ["Si", 0.875, 0.875, 0.1243], ["Si", 0.9971, 0.0035, 0.0828], ["Si", 0.2491, 0.2486, 0.0832], ["Si", 0.9997, 0.5016, 0.0826], ["Si", 0.2487, 0.7524, 0.0816], ["Si", 0.4974, 0.0014, 0.0815], ["Si", 0.7488, 0.2505, 0.0818], ["Si", 0.5009, 0.501, 0.0833], ["Si", 0.7494, 0.7509, 0.0843], ["Si", 0.1269, 0.3772, 0.0424], ["Si", 0.3672, 0.1227, 0.0392], ["Si", 0.119, 0.8783, 0.0406], ["Si", 0.3785, 0.6275, 0.0415], ["Si", 0.6245, 0.3772, 0.0406], ["Si", 0.8748, 0.129, 0.0393], ["Si", 0.6276, 0.8752, 0.0422], ["Si", 0.8731, 0.6282, 0.0424], ["Si", 0.0204, 0.2412, 0.0001], ["Si", 0.2129, 0.0248, 0.9981], ["Si", 0.9716, 0.7737, 0.0012], ["Si", 0.273, 0.4813, 0.0028], ["Si", 0.4715, 0.2751, 0.0028], ["Si", 0.7697, 0.9784, 0.0008], ["Si", 0.5294, 0.7276, 0.0019], ["Si", 0.7337, 0.5236, 0.001], ["O", 0.5115, 0.6435, 0.8681], ["Si", 0.4923, 0.8873, 0.6377], ["O", 0.5804, 0.2486, 0.5145], ["Si", 0.8217, 0.2943, 0.7776], ["O", 0.6258, 0.8899, 0.8762], ["O", 0.0087, 0.9661, 0.5357], ["O", 0.0359, 0.0271, 0.4579], ["Si", 0.9697, 0.2305, 0.618], ["Si", 0.4707, 0.767, 0.5562], ["Si", 0.4749, 0.5423, 0.8346], ["O", 0.0886, 0.6146, 0.8151], ["O", 0.8016, 0.4811, 0.9589], ["O", 0.5707, 0.0632, 0.82], ["Si", 0.1021, 0.0239, 0.5019], ["O", 0.4954, 0.032, 0.6478], ["Zr", 0.4909, 0.7931, 0.8998], ["Si", 0.1979, 0.5041, 0.7129], ["Zr", 0.5086, 0.2624, 0.8141], ["O", 0.23, 0.963, 0.8114], ["O", 0.9983, 0.238, 0.6669], ["O", 0.671, 0.611, 0.7202], ["Si", 0.1345, 0.6376, 0.9349], ["O", 0.6035, 0.1302, 0.8932], ["O", 0.8322, 0.6474, 0.6177], ["Si", 0.23, 0.6092, 0.8008], ["Si", 0.9117, 0.1685, 0.7001], ["O", 0.7545, 0.2583, 0.9372], ["O", 0.9091, 0.7056, 0.7471], ["O", 0.9783, 0.0644, 0.7249], ["O", 0.9754, 0.3119, 0.9588], ["Zr", 0.8879, 0.5373, 0.733], ["O", 0.7118, 0.9324, 0.5053], ["O", 0.5864, 0.063, 0.7188], ["O", 0.144, 0.1584, 0.5179], ["Si", 0.8635, 0.0443, 0.8084], ["O", 0.2295, 0.7433, 0.9186], ["O", 0.9897, 0.9593, 0.8117], ["O", 0.8235, 0.913, 0.5872], ["O", 0.6995, 0.0344, 0.9603], ["O", 0.8394, 0.2982, 0.6099], ["O", 0.4231, 0.8163, 0.5131], ["O", 0.0326, 0.532, 0.5835], ["Zr", 0.7212, 0.3284, 0.6537], ["Si", 0.2024, 0.2396, 0.8181], ["O", 0.8452, 0.2792, 0.7272], ["O", 0.1472, 0.8638, 0.7438], ["Zr", 0.4308, 0.5048, 0.5979], ["Si", 0.9005, 0.0236, 0.5641], ["O", 0.4907, 0.4418, 0.5475], ["Si", 0.2331, 0.8914, 0.9111], ["O", 0.4433, 0.6828, 0.7268], ["O", 0.2571, 0.6078, 0.6817], ["O", 0.6294, 0.6236, 0.987], ["O", 0.2427, 0.9631, 0.9538], ["O", 0.3966, 0.9299, 0.7582], ["Si", 0.3236, 0.8526, 0.4788], ["O", 0.2918, 0.7428, 0.7945], ["O", 0.1438, 0.3977, 0.5252], ["O", 0.8874, 0.397, 0.8872], ["O", 0.7924, 0.2248, 0.4588], ["O", 0.5392, 0.5687, 0.7901], ["Zr", 0.7867, 0.9469, 0.6457], ["Zr", 0.9647, 0.8831, 0.7409], ["Si", 0.4854, 0.358, 0.5068], ["O", 0.7916, 0.9716, 0.7726], ["O", 0.1723, 0.2752, 0.4512], ["O", 0.8193, 0.123, 0.5416], ["O", 0.7992, 0.48, 0.6788], ["O", 0.225, 0.9422, 0.4999], ["O", 0.3831, 0.6639, 0.5761], ["O", 0.1167, 0.9331, 0.883], ["O", 0.8725, 0.8746, 0.4283], ["O", 0.36, 0.1555, 0.7038], ["O", 0.8905, 0.8657, 0.6823], ["O", 0.35, 0.2947, 0.5041], ["Si", 0.1146, 0.9969, 0.8386], ["O", 0.4846, 0.6087, 0.6529], ["O", 0.3831, 0.8192, 0.6629], ["Si", 0.1321, 0.4189, 0.5739], ["O", 0.326, 0.5406, 0.8311], ["O", 0.5243, 0.4089, 0.8477], ["O", 0.4832, 0.7875, 0.9592], ["O", 0.7193, 0.7066, 0.4544], ["O", 0.888, 0.6774, 0.5381], ["Si", 0.649, 0.0272, 0.8616], ["O", 0.0762, 0.563, 0.8978], ["Zr", 0.693, 0.1216, 0.4942], ["O", 0.26, 0.3709, 0.7041], ["Zr", 0.0117, 0.4786, 0.8496], ["O", 0.7935, 0.0432, 0.8515], ["O", 0.4772, 0.8789, 0.5891], ["O", 0.6068, 0.7096, 0.55], ["Zr", 0.6806, 0.6145, 0.656], ["O", 0.7945, 0.1214, 0.671], ["O", 0.3648, 0.3687, 0.4178], ["Si", 0.5677, 0.6599, 0.753], ["O", 0.5606, 0.2531, 0.6689], ["O", 0.2124, 0.5443, 0.9628], ["O", 0.5282, 0.211, 0.962], ["O", 0.6304, 0.8274, 0.6505], ["O", 0.6287, 0.4639, 0.624], ["O", 0.134, 0.3666, 0.83], ["Si", 0.2035, 0.283, 0.4993], ["O", 0.0774, 0.2958, 0.5936], ["Si", 0.2666, 0.875, 0.7739], ["Zr", 0.7365, 0.7642, 0.5111], ["O", 0.9004, 0.1857, 0.7986], ["O", 0.0294, 0.7087, 0.9607], ["O", 0.2066, 0.2256, 0.7677], ["O", 0.3727, 0.3785, 0.9867], ["O", 0.2385, 0.5357, 0.7583], ["O", 0.6178, 0.7874, 0.7707], ["O", 0.3402, 0.2234, 0.8343], ["O", 0.36, 0.9095, 0.8863], ["O", 0.2518, 0.733, 0.462], ["O", 0.1, 0.5894, 0.4267], ["Si", 0.4967, 0.1296, 0.6859], ["O", 0.5767, 0.0751, 0.4481], ["O", 0.4341, 0.3033, 0.7607], ["O", 0.8705, 0.8759, 0.9848], ["O", 0.6813, 0.2824, 0.7883], ["O", 0.9085, 0.4023, 0.4251], ["O", 0.2602, 0.4453, 0.5966], ["Si", 0.6478, 0.1595, 0.9396], ["O", 0.5167, 0.4499, 0.4682], ["O", 0.05, 0.5045, 0.7091], ["O", 0.1178, 0.1351, 0.9857], ["O", 0.9613, 0.0853, 0.606], ["O", 0.8816, 0.432, 0.7864], ["Si", 0.8569, 0.3645, 0.9339], ["Si", 0.9165, 0.6184, 0.5801], ["Si", 0.3131, 0.2645, 0.7348], ["O", 0.3939, 0.913, 0.4408], ["Zr", 0.575, 0.96, 0.7673], ["Si", 0.386, 0.6812, 0.682], ["O", 0.1129, 0.1429, 0.8418]]}, "definitions": "The barrier for holes is the channel's valence edge less the insulator's, and that for electrons is the insulator's conduction edge less the channel's. By our own rule, the glass's valence edge passes over one filled level for every 20 anions, which in oxides usually puts it 0.2 to 0.7 eV under the highest, and with nitrogen can put it further. Its conduction edge passes over up to as many empty levels that are spread over fewer than ten atoms.", "run_times": ["r²SCAN and HSE06 on the channel's crystal in our DFT code (8 atoms): 26 s on 16 vCPUs (Intel Xeon).", "melt, quench and vibrations of the glass with PET-MAD, 6 runs (111 atoms): 1,100 to 2,789 s each on 4 vCPUs (AMD EPYC, Intel Xeon).", "r²SCAN relaxation of the glass in our DFT code, 6 runs (111 atoms): 137 to 367 s each on 16 vCPUs (AMD EPYC, Intel Xeon).", "levels of the glass in our DFT code, once with HSE06 and twice with dielectric-dependent PBE0, 6 runs (111 atoms): 236 to 490 s each on 16 vCPUs (AMD EPYC, Intel Xeon).", "melt and quench of the insulator on the channel with PET-MAD, 10 runs (224 atoms): 1,197 to 2,901 s each on 16 vCPUs (AMD EPYC, Intel Xeon).", "r²SCAN relaxation of the stack in our DFT code, 10 runs (224 atoms): 91 to 194 s each on 16 vCPUs (AMD EPYC, Intel Xeon)."]}